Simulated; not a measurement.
{"material": "amorphous Zr₀.₈Ta₀.₂O₂.₁ on 4H-SiC", "family": "amorphous insulators on GaN and silicon carbide", "design": {"channel": "4H-SiC", "host": "Zr", "guest": "Ta", "share": 0.2, "nitrogen": 0}, "what": "one periodic stack of amorphous Zr₀.₈Ta₀.₂O₂.₁ and 4H-SiC(0001), with two interfaces", "formula": "Ta6Zr24C120H24O75Si120", "method": "Quenched from the melt with the learned potential PET-MAD, and partly relaxed in r²SCAN with the channel's inner planes held. The barriers use this stack's line-up, HSE06 edges for the channel, and dielectric-dependent PBE0 edges for the vibrating glass. The channel is two mirrored halves, whose backs are capped with hydrogen and face each other across a gap.", "check_against_measurements": {"summary": "Barriers for holes were compared with 18 photoemission values from three groups, mostly of simple oxides on GaN. A change of insulator within one group's values was 0.63 eV off, against 1.03 eV for predicting no change, but among the metal oxides alone it was hardly better than predicting no change. Barriers for electrons failed the same check (1.6 eV off, no better than no change), and oxynitrides, the interface's own dipole and the other properties are unchecked.", "properties": {"barrier for holes": {"bar": "missed, with an error in a change of 0.63 eV, where 0.5 was allowed and predicting no change gives 1.03", "least_change_taken_as_resolved": "0.65 eV"}}, "failed": {"barrier for electrons": "an error in a change of 1.63 eV, against a bar of 0.50 and 1.60 for predicting no change"}}, "known_limit": "Against 12 measured cases on GaN and SiC, ten of this method's conduction edges were within about 0.8 eV, as often high as low. MgO's was about 3 eV too low, and that of an oxide of Al and Ti 1.5 eV too high. So a change in the barrier for electrons between insulators was no better than predicting none.", "caveats": ["By our own rule, a cell is partly crystallised if its cations' strongest Bragg peak is over half a perfect crystal's. Glassy ones have 0.15 to 0.4 of it, and some lie between.", "The hybrid's gaps of these glasses can miss those of real films by about 2 eV either way. Silica's is 9.9 eV against a measured 8.9 (Afanas'ev and Stesmans, 2000), and MgO's barriers on GaN are 2.3 eV for holes and 0.1 for electrons, against a measured 1.2 and 2.8 (Supardan and colleagues, 2019)."], "quench_ps": 13.8, "partly_crystallised": false, "strongest_bragg_peak_of_the_cations": 0.325, "barriers_ev": {"electrons": 0.487, "holes": 1.927}, "r2scan_gap_at_one_k_point_ev": 2.398, "largest_force_left_ev_angstrom": 0.078, "structure_from_learned_potential": {"lattice_angstrom": [[9.228, 5.328, 0.0], [-9.228, 5.328, 0.0], [0.0, 0.0, 43.901]], "sites_fractional": [["Si", 0.0022, 0.5015, 0.6238], ["Si", 0.16, 0.8318, 0.626], ["Si", 0.9994, 0.0013, 0.6233], ["Si", 0.1679, 0.3316, 0.6244], ["Si", 0.3345, 0.6671, 0.6245], ["Si", 0.3346, 0.1672, 0.6243], ["Si", 0.4965, 0.4994, 0.6238], ["Si", 0.6615, 0.8359, 0.6266], ["Si", 0.4991, 0.001, 0.6251], ["Si", 0.6648, 0.3324, 0.625], ["Si", 0.8286, 0.668, 0.624], ["Si", 0.8356, 0.1734, 0.6264], ["C", 0.1676, 0.6691, 0.6108], ["C", 0.3309, 0.9984, 0.6112], ["C", 0.1686, 0.1672, 0.6095], ["C", 0.3313, 0.4995, 0.6097], ["C", 0.498, 0.8354, 0.6102], ["C", 0.5004, 0.3338, 0.61], ["C", 0.6626, 0.6687, 0.6105], ["C", 0.8309, 0.0026, 0.6117], ["C", 0.6662, 0.1673, 0.6108], ["C", 0.8318, 0.5, 0.6108], ["C", 0.9966, 0.8325, 0.6097], ["C", 0.0021, 0.3342, 0.6102], ["Si", 0.167, 0.6674, 0.5674], ["Si", 0.3326, 0.9993, 0.5675], ["Si", 0.1673, 0.167, 0.5668], ["Si", 0.3328, 0.4999, 0.5669], ["Si", 0.4998, 0.8339, 0.5673], ["Si", 0.5002, 0.3333, 0.567], ["Si", 0.6659, 0.6675, 0.5673], ["Si", 0.8323, 0.0005, 0.5678], ["Si", 0.6667, 0.1666, 0.5674], ["Si", 0.8328, 0.4997, 0.5673], ["Si", 0.9995, 0.833, 0.5669], ["Si", 0.0004, 0.3331, 0.5672], ["C", 0.1667, 0.5, 0.5527], ["C", 0.3333, 0.8333, 0.5527], ["C", 0.1667, 1.0, 0.5527], ["C", 0.3333, 0.3333, 0.5527], ["C", 0.5, 0.6667, 0.5527], ["C", 0.5, 0.1667, 0.5527], ["C", 0.6667, 0.5, 0.5527], ["C", 0.8333, 0.8333, 0.5527], ["C", 0.6667, 1.0, 0.5527], ["C", 0.8333, 0.3333, 0.5527], ["C", 0.0, 0.6667, 0.5527], ["C", 0.0, 0.1667, 0.5527], ["Si", 0.1667, 0.5, 0.5095], ["Si", 0.3333, 0.8333, 0.5095], ["Si", 0.1667, 1.0, 0.5095], ["Si", 0.3333, 0.3333, 0.5095], ["Si", 0.5, 0.6667, 0.5095], ["Si", 0.5, 0.1667, 0.5095], ["Si", 0.6667, 0.5, 0.5095], ["Si", 0.8333, 0.8333, 0.5095], ["Si", 0.6667, 1.0, 0.5095], ["Si", 0.8333, 0.3333, 0.5095], ["Si", 0.0, 0.6667, 0.5095], ["Si", 0.0, 0.1667, 0.5095], ["C", 0.1667, 0.6667, 0.4952], ["C", 0.3333, 0.0, 0.4952], ["C", 0.1667, 0.1667, 0.4952], ["C", 0.3333, 0.5, 0.4952], ["C", 0.5, 0.8333, 0.4952], ["C", 0.5, 0.3333, 0.4952], ["C", 0.6667, 0.6667, 0.4952], ["C", 0.8333, 0.0, 0.4952], ["C", 0.6667, 0.1667, 0.4952], ["C", 0.8333, 0.5, 0.4952], ["C", 0.0, 0.8333, 0.4952], ["C", 0.0, 0.3333, 0.4952], ["Si", 0.1667, 0.6667, 0.4522], ["Si", 0.3333, 0.0, 0.4522], ["Si", 0.1667, 0.1667, 0.4522], ["Si", 0.3333, 0.5, 0.4522], ["Si", 0.5, 0.8333, 0.4522], ["Si", 0.5, 0.3333, 0.4522], ["Si", 0.6667, 0.6667, 0.4522], ["Si", 0.8333, 0.0, 0.4522], ["Si", 0.6667, 0.1667, 0.4522], ["Si", 0.8333, 0.5, 0.4522], ["Si", 0.0, 0.8333, 0.4522], ["Si", 0.0, 0.3333, 0.4522], ["C", 1.0, 0.5, 0.438], ["C", 0.1667, 0.8333, 0.438], ["C", 0.0, 0.0, 0.438], ["C", 0.1667, 0.3333, 0.438], ["C", 0.3333, 0.6667, 0.438], ["C", 0.3333, 0.1667, 0.438], ["C", 0.5, 0.5, 0.438], ["C", 0.6667, 0.8333, 0.438], ["C", 0.5, 1.0, 0.438], ["C", 0.6667, 0.3333, 0.438], ["C", 0.8333, 0.6667, 0.438], ["C", 0.8333, 0.1667, 0.438], ["Si", 1.0, 0.5, 0.3948], ["Si", 0.1667, 0.8333, 0.3948], ["Si", 0.0, 0.0, 0.3948], ["Si", 0.1667, 0.3333, 0.3948], ["Si", 0.3333, 0.6667, 0.3948], ["Si", 0.3333, 0.1667, 0.3948], ["Si", 0.5, 0.5, 0.3948], ["Si", 0.6667, 0.8333, 0.3948], ["Si", 0.5, 1.0, 0.3948], ["Si", 0.6667, 0.3333, 0.3948], ["Si", 0.8333, 0.6667, 0.3948], ["Si", 0.8333, 0.1667, 0.3948], ["C", 0.1667, 0.6667, 0.3805], ["C", 0.3333, 0.0, 0.3805], ["C", 0.1667, 0.1667, 0.3805], ["C", 0.3333, 0.5, 0.3805], ["C", 0.5, 0.8333, 0.3805], ["C", 0.5, 0.3333, 0.3805], ["C", 0.6667, 0.6667, 0.3805], ["C", 0.8333, 0.0, 0.3805], ["C", 0.6667, 0.1667, 0.3805], ["C", 0.8333, 0.5, 0.3805], ["C", 0.0, 0.8333, 0.3805], ["C", 0.0, 0.3333, 0.3805], ["H", 0.1667, 0.6667, 0.3561], ["H", 0.3333, 0.0, 0.3561], ["H", 0.1667, 0.1667, 0.3561], ["H", 0.3333, 0.5, 0.3561], ["H", 0.5, 0.8333, 0.3561], ["H", 0.5, 0.3333, 0.3561], ["H", 0.6667, 0.6667, 0.3561], ["H", 0.8333, 0.0, 0.3561], ["H", 0.6667, 0.1667, 0.3561], ["H", 0.8333, 0.5, 0.3561], ["H", 0.0, 0.8333, 0.3561], ["H", 0.0, 0.3333, 0.3561], ["Si", 0.007, 0.5031, 0.9999], ["Si", 0.1769, 0.838, 0.9983], ["Si", 0.0051, 0.0045, 0.9984], ["Si", 0.1721, 0.3359, 0.0006], ["Si", 0.3367, 0.6686, 0.001], ["Si", 0.3365, 0.1637, 0.9975], ["Si", 0.5014, 0.5022, 0.0016], ["Si", 0.6687, 0.8339, 0.0006], ["Si", 0.5041, 0.003, 0.0004], ["Si", 0.674, 0.3368, 0.9986], ["Si", 0.8348, 0.6689, 0.9989], ["Si", 0.8341, 0.165, 0.9989], ["C", 0.1704, 0.6695, 0.0142], ["C", 0.3382, 0.0024, 0.0145], ["C", 0.1722, 0.1686, 0.0134], ["C", 0.3357, 0.5018, 0.0152], ["C", 0.5031, 0.8355, 0.0144], ["C", 0.5031, 0.3336, 0.0123], ["C", 0.6696, 0.6681, 0.0147], ["C", 0.8364, 0.0006, 0.0137], ["C", 0.6707, 0.1693, 0.014], ["C", 0.8389, 0.5043, 0.0133], ["C", 0.0046, 0.8354, 0.0117], ["C", 0.0019, 0.3328, 0.0136], ["Si", 0.1671, 0.6674, 0.0573], ["Si", 0.334, 0.0006, 0.0572], ["Si", 0.1678, 0.1668, 0.0568], ["Si", 0.3335, 0.5001, 0.0579], ["Si", 0.5004, 0.8339, 0.0575], ["Si", 0.5002, 0.3326, 0.0566], ["Si", 0.6675, 0.6671, 0.0576], ["Si", 0.834, 0.0004, 0.057], ["Si", 0.6674, 0.1673, 0.0571], ["Si", 0.8343, 0.501, 0.0569], ["Si", 0.0009, 0.8336, 0.0563], ["Si", 0.9999, 0.3328, 0.0571], ["C", 0.1667, 0.5, 0.0716], ["C", 0.3333, 0.8333, 0.0716], ["C", 0.1667, 1.0, 0.0716], ["C", 0.3333, 0.3333, 0.0716], ["C", 0.5, 0.6667, 0.0716], ["C", 0.5, 0.1667, 0.0716], ["C", 0.6667, 0.5, 0.0716], ["C", 0.8333, 0.8333, 0.0716], ["C", 0.6667, 1.0, 0.0716], ["C", 0.8333, 0.3333, 0.0716], ["C", 0.0, 0.6667, 0.0716], ["C", 0.0, 0.1667, 0.0716], ["Si", 0.1667, 0.5, 0.1147], ["Si", 0.3333, 0.8333, 0.1147], ["Si", 0.1667, 1.0, 0.1147], ["Si", 0.3333, 0.3333, 0.1147], ["Si", 0.5, 0.6667, 0.1147], ["Si", 0.5, 0.1667, 0.1147], ["Si", 0.6667, 0.5, 0.1147], ["Si", 0.8333, 0.8333, 0.1147], ["Si", 0.6667, 1.0, 0.1147], ["Si", 0.8333, 0.3333, 0.1147], ["Si", 0.0, 0.6667, 0.1147], ["Si", 0.0, 0.1667, 0.1147], ["C", 0.1667, 0.6667, 0.1291], ["C", 0.3333, 0.0, 0.1291], ["C", 0.1667, 0.1667, 0.1291], ["C", 0.3333, 0.5, 0.1291], ["C", 0.5, 0.8333, 0.1291], ["C", 0.5, 0.3333, 0.1291], ["C", 0.6667, 0.6667, 0.1291], ["C", 0.8333, 0.0, 0.1291], ["C", 0.6667, 0.1667, 0.1291], ["C", 0.8333, 0.5, 0.1291], ["C", 0.0, 0.8333, 0.1291], ["C", 0.0, 0.3333, 0.1291], ["Si", 0.1667, 0.6667, 0.1721], ["Si", 0.3333, 0.0, 0.1721], ["Si", 0.1667, 0.1667, 0.1721], ["Si", 0.3333, 0.5, 0.1721], ["Si", 0.5, 0.8333, 0.1721], ["Si", 0.5, 0.3333, 0.1721], ["Si", 0.6667, 0.6667, 0.1721], ["Si", 0.8333, 0.0, 0.1721], ["Si", 0.6667, 0.1667, 0.1721], ["Si", 0.8333, 0.5, 0.1721], ["Si", 0.0, 0.8333, 0.1721], ["Si", 0.0, 0.3333, 0.1721], ["C", 1.0, 0.5, 0.1863], ["C", 0.1667, 0.8333, 0.1863], ["C", 0.0, 0.0, 0.1863], ["C", 0.1667, 0.3333, 0.1863], ["C", 0.3333, 0.6667, 0.1863], ["C", 0.3333, 0.1667, 0.1863], ["C", 0.5, 0.5, 0.1863], ["C", 0.6667, 0.8333, 0.1863], ["C", 0.5, 1.0, 0.1863], ["C", 0.6667, 0.3333, 0.1863], ["C", 0.8333, 0.6667, 0.1863], ["C", 0.8333, 0.1667, 0.1863], ["Si", 1.0, 0.5, 0.2294], ["Si", 0.1667, 0.8333, 0.2294], ["Si", 0.0, 0.0, 0.2294], ["Si", 0.1667, 0.3333, 0.2294], ["Si", 0.3333, 0.6667, 0.2294], ["Si", 0.3333, 0.1667, 0.2294], ["Si", 0.5, 0.5, 0.2294], ["Si", 0.6667, 0.8333, 0.2294], ["Si", 0.5, 1.0, 0.2294], ["Si", 0.6667, 0.3333, 0.2294], ["Si", 0.8333, 0.6667, 0.2294], ["Si", 0.8333, 0.1667, 0.2294], ["C", 0.1667, 0.6667, 0.2438], ["C", 0.3333, 0.0, 0.2438], ["C", 0.1667, 0.1667, 0.2438], ["C", 0.3333, 0.5, 0.2438], ["C", 0.5, 0.8333, 0.2438], ["C", 0.5, 0.3333, 0.2438], ["C", 0.6667, 0.6667, 0.2438], ["C", 0.8333, 0.0, 0.2438], ["C", 0.6667, 0.1667, 0.2438], ["C", 0.8333, 0.5, 0.2438], ["C", 0.0, 0.8333, 0.2438], ["C", 0.0, 0.3333, 0.2438], ["H", 0.1667, 0.6667, 0.2682], ["H", 0.3333, 0.0, 0.2682], ["H", 0.1667, 0.1667, 0.2682], ["H", 0.3333, 0.5, 0.2682], ["H", 0.5, 0.8333, 0.2682], ["H", 0.5, 0.3333, 0.2682], ["H", 0.6667, 0.6667, 0.2682], ["H", 0.8333, 0.0, 0.2682], ["H", 0.6667, 0.1667, 0.2682], ["H", 0.8333, 0.5, 0.2682], ["H", 0.0, 0.8333, 0.2682], ["H", 0.0, 0.3333, 0.2682], ["O", 0.0141, 0.0238, 0.9616], ["O", 0.4468, 0.1749, 0.9025], ["Zr", 0.2824, 0.5885, 0.8639], ["O", 0.3059, 0.6626, 0.7179], ["O", 0.1978, 0.724, 0.8521], ["O", 0.4937, 0.2673, 0.8478], ["O", 0.5091, 0.0033, 0.9626], ["O", 0.1776, 0.9015, 0.9039], ["Zr", 0.6487, 0.9844, 0.9315], ["O", 0.18, 0.324, 0.6622], ["O", 0.2573, 0.5069, 0.7752], ["O", 0.8951, 0.5305, 0.9037], ["O", 0.6179, 0.5213, 0.8057], ["Zr", 0.3158, 0.4987, 0.6947], ["O", 0.9018, 0.579, 0.8384], ["O", 0.1092, 0.7622, 0.7309], ["O", 0.1356, 0.8227, 0.663], ["O", 0.8882, 0.049, 0.9048], ["O", 0.3957, 0.4814, 0.8475], ["O", 0.0314, 0.3475, 0.918], ["O", 0.3304, 0.658, 0.9637], ["O", 0.2199, 0.2208, 0.8998], ["O", 0.6984, 0.3481, 0.9618], ["Zr", 0.6252, 0.9101, 0.8185], ["Zr", 0.9265, 0.3973, 0.8244], ["O", 0.0001, 0.575, 0.7843], ["O", 0.6117, 0.7635, 0.7857], ["O", 0.5379, 0.3328, 0.7144], ["O", 0.661, 0.8267, 0.9628], ["O", 0.844, 0.5241, 0.7042], ["Zr", 0.0708, 0.1803, 0.93], ["O", 0.2993, 0.0983, 0.7141], ["O", 0.0991, 0.4389, 0.8487], ["Zr", 0.5774, 0.1318, 0.872], ["O", 0.2784, 0.799, 0.7757], ["O", 0.6584, 0.325, 0.6632], ["O", 0.9725, 0.3197, 0.7853], ["O", 0.0131, 0.0103, 0.6599], ["O", 0.6597, 0.9104, 0.7254], ["Ta", 0.4936, 0.1581, 0.6953], ["O", 0.0023, 0.497, 0.6609], ["O", 0.6516, 0.9485, 0.8666], ["O", 0.8891, 0.7866, 0.8803], ["O", 0.2084, 0.8529, 0.9617], ["Zr", 0.8068, 0.8765, 0.7448], ["Zr", 0.2961, 0.8688, 0.8188], ["O", 0.1814, 0.64, 0.9046], ["Zr", 0.8306, 0.5978, 0.7975], ["O", 0.0029, 0.9516, 0.7153], ["O", 0.5937, 0.4991, 0.9069], ["O", 0.1822, 0.3476, 0.9629], ["O", 0.1446, 0.0537, 0.769], ["O", 0.0217, 0.5017, 0.9623], ["Ta", 0.8693, 0.3668, 0.6916], ["O", 0.4868, 0.4911, 0.6611], ["O", 0.1424, 0.9168, 0.8305], ["O", 0.8087, 0.6658, 0.9606], ["O", 0.7163, 0.1771, 0.9091], ["Zr", 0.449, 0.5631, 0.8007], ["O", 0.9963, 0.3999, 0.7244], ["O", 0.4433, 0.9861, 0.72], ["O", 0.0968, 0.1888, 0.8135], ["O", 0.8879, 0.8003, 0.7822], ["O", 0.5029, 0.5211, 0.9639], ["Zr", 0.8477, 0.3679, 0.9308], ["O", 0.9239, 0.1007, 0.754], ["Zr", 0.1492, 0.2706, 0.7718], ["O", 0.3463, 0.6629, 0.6617], ["O", 0.4616, 0.9419, 0.9083], ["Zr", 0.1503, 0.6018, 0.753], ["Ta", 0.6486, 0.639, 0.9368], ["O", 0.8239, 0.1543, 0.9611], ["Zr", 0.5141, 0.2859, 0.8019], ["O", 0.2051, 0.3074, 0.7213], ["Ta", 0.3327, 0.9977, 0.9299], ["Zr", 0.1543, 0.1385, 0.6919], ["Zr", 0.8021, 0.1998, 0.7579], ["Zr", 0.0283, 0.9836, 0.8087], ["O", 0.8456, 0.207, 0.6632], ["O", 0.6763, 0.0591, 0.7872], ["O", 0.8159, 0.6685, 0.6613], ["Zr", 0.4148, 0.3488, 0.8825], ["O", 0.3696, 0.344, 0.785], ["O", 0.5044, 0.5876, 0.7136], ["O", 0.3337, 0.1429, 0.9603], ["O", 0.4997, 0.0072, 0.6634], ["O", 0.727, 0.3602, 0.7879], ["Ta", 0.204, 0.5262, 0.9334], ["Zr", 0.0325, 0.7066, 0.8805], ["O", 0.6406, 0.8397, 0.6633], ["O", 0.6502, 0.7839, 0.9085], ["Zr", 0.9817, 0.7632, 0.6967], ["O", 0.395, 0.0789, 0.7862], ["O", 0.7023, 0.2158, 0.7153], ["Zr", 0.6441, 0.5301, 0.6949], ["O", 0.343, 0.1683, 0.6623], ["O", 0.7605, 0.2549, 0.848], ["O", 0.4893, 0.0005, 0.8351], ["Ta", 0.7991, 0.8988, 0.8774], ["O", 0.3345, 0.5139, 0.9055], ["Zr", 0.2629, 0.9658, 0.7503], ["O", 0.8283, 0.9238, 0.8331], ["O", 0.4162, 0.7221, 0.8266], ["O", 0.7823, 0.7056, 0.7215], ["Zr", 0.4997, 0.8414, 0.6962]]}, "structure_after_r2scan": {"lattice_angstrom": [[9.228, 5.328, 0.0], [-9.228, 5.328, 0.0], [0.0, 0.0, 43.901]], "sites_fractional": [["Si", 0.0006, 0.5001, 0.6238], ["Si", 0.1597, 0.8309, 0.6255], ["Si", 0.998, 0.0, 0.6232], ["Si", 0.1674, 0.3305, 0.6242], ["Si", 0.3339, 0.6657, 0.6249], ["Si", 0.334, 0.1657, 0.624], ["Si", 0.4959, 0.4982, 0.6237], ["Si", 0.6611, 0.8346, 0.6266], ["Si", 0.4985, 0.9996, 0.6249], ["Si", 0.664, 0.3308, 0.6248], ["Si", 0.8278, 0.6658, 0.6234], ["Si", 0.8346, 0.1715, 0.6259], ["C", 0.1668, 0.6674, 0.611], ["C", 0.3306, 0.9974, 0.611], ["C", 0.1678, 0.1659, 0.6095], ["C", 0.3309, 0.4988, 0.6098], ["C", 0.4972, 0.8339, 0.6104], ["C", 0.4996, 0.3327, 0.6101], ["C", 0.6622, 0.6676, 0.6105], ["C", 0.8301, 0.0013, 0.6115], ["C", 0.6654, 0.1659, 0.6107], ["C", 0.8312, 0.4985, 0.6105], ["C", 0.9959, 0.8316, 0.6096], ["C", 0.0015, 0.3335, 0.6102], ["Si", 0.167, 0.667, 0.5674], ["Si", 0.3326, 0.999, 0.5674], ["Si", 0.1672, 0.1667, 0.5668], ["Si", 0.3327, 0.4998, 0.5669], ["Si", 0.4995, 0.8335, 0.5673], ["Si", 0.5001, 0.3331, 0.567], ["Si", 0.6657, 0.6674, 0.5672], ["Si", 0.832, 0.0001, 0.5677], ["Si", 0.6665, 0.1663, 0.5673], ["Si", 0.8326, 0.4993, 0.5671], ["Si", 0.9993, 0.8328, 0.5669], ["Si", 0.0004, 0.3331, 0.5672], ["C", 0.1667, 0.5, 0.5527], ["C", 0.3333, 0.8333, 0.5527], ["C", 0.1667, 1.0, 0.5527], ["C", 0.3333, 0.3333, 0.5527], ["C", 0.5, 0.6667, 0.5527], ["C", 0.5, 0.1667, 0.5527], ["C", 0.6667, 0.5, 0.5527], ["C", 0.8333, 0.8333, 0.5527], ["C", 0.6667, 1.0, 0.5527], ["C", 0.8333, 0.3333, 0.5527], ["C", 0.0, 0.6667, 0.5527], ["C", 0.0, 0.1667, 0.5527], ["Si", 0.1667, 0.5, 0.5095], ["Si", 0.3333, 0.8333, 0.5095], ["Si", 0.1667, 1.0, 0.5095], ["Si", 0.3333, 0.3333, 0.5095], ["Si", 0.5, 0.6667, 0.5095], ["Si", 0.5, 0.1667, 0.5095], ["Si", 0.6667, 0.5, 0.5095], ["Si", 0.8333, 0.8333, 0.5095], ["Si", 0.6667, 1.0, 0.5095], ["Si", 0.8333, 0.3333, 0.5095], ["Si", 0.0, 0.6667, 0.5095], ["Si", 0.0, 0.1667, 0.5095], ["C", 0.1667, 0.6667, 0.4952], ["C", 0.3333, 0.0, 0.4952], ["C", 0.1667, 0.1667, 0.4952], ["C", 0.3333, 0.5, 0.4952], ["C", 0.5, 0.8333, 0.4952], ["C", 0.5, 0.3333, 0.4952], ["C", 0.6667, 0.6667, 0.4952], ["C", 0.8333, 0.0, 0.4952], ["C", 0.6667, 0.1667, 0.4952], ["C", 0.8333, 0.5, 0.4952], ["C", 0.0, 0.8333, 0.4952], ["C", 0.0, 0.3333, 0.4952], ["Si", 0.1667, 0.6667, 0.4522], ["Si", 0.3333, 0.0, 0.4522], ["Si", 0.1667, 0.1667, 0.4522], ["Si", 0.3333, 0.5, 0.4522], ["Si", 0.5, 0.8333, 0.4522], ["Si", 0.5, 0.3333, 0.4522], ["Si", 0.6667, 0.6667, 0.4522], ["Si", 0.8333, 0.0, 0.4522], ["Si", 0.6667, 0.1667, 0.4522], ["Si", 0.8333, 0.5, 0.4522], ["Si", 0.0, 0.8333, 0.4522], ["Si", 0.0, 0.3333, 0.4522], ["C", 1.0, 0.5, 0.438], ["C", 0.1667, 0.8333, 0.438], ["C", 0.0, 0.0, 0.438], ["C", 0.1667, 0.3333, 0.438], ["C", 0.3333, 0.6667, 0.438], ["C", 0.3333, 0.1667, 0.438], ["C", 0.5, 0.5, 0.438], ["C", 0.6667, 0.8333, 0.438], ["C", 0.5, 1.0, 0.438], ["C", 0.6667, 0.3333, 0.438], ["C", 0.8333, 0.6667, 0.438], ["C", 0.8333, 0.1667, 0.438], ["Si", 1.0, 0.5, 0.3948], ["Si", 0.1667, 0.8333, 0.3948], ["Si", 0.0, 0.0, 0.3948], ["Si", 0.1667, 0.3333, 0.3948], ["Si", 0.3333, 0.6667, 0.3948], ["Si", 0.3333, 0.1667, 0.3948], ["Si", 0.5, 0.5, 0.3948], ["Si", 0.6667, 0.8333, 0.3948], ["Si", 0.5, 1.0, 0.3948], ["Si", 0.6667, 0.3333, 0.3948], ["Si", 0.8333, 0.6667, 0.3948], ["Si", 0.8333, 0.1667, 0.3948], ["C", 0.1667, 0.6667, 0.3805], ["C", 0.3333, 0.0, 0.3805], ["C", 0.1667, 0.1667, 0.3805], ["C", 0.3333, 0.5, 0.3805], ["C", 0.5, 0.8333, 0.3805], ["C", 0.5, 0.3333, 0.3805], ["C", 0.6667, 0.6667, 0.3805], ["C", 0.8333, 0.0, 0.3805], ["C", 0.6667, 0.1667, 0.3805], ["C", 0.8333, 0.5, 0.3805], ["C", 0.0, 0.8333, 0.3805], ["C", 0.0, 0.3333, 0.3805], ["H", 0.1667, 0.6667, 0.3561], ["H", 0.3333, 0.0, 0.3561], ["H", 0.1667, 0.1667, 0.3561], ["H", 0.3333, 0.5, 0.3561], ["H", 0.5, 0.8333, 0.3561], ["H", 0.5, 0.3333, 0.3561], ["H", 0.6667, 0.6667, 0.3561], ["H", 0.8333, 0.0, 0.3561], ["H", 0.6667, 0.1667, 0.3561], ["H", 0.8333, 0.5, 0.3561], ["H", 0.0, 0.8333, 0.3561], ["H", 0.0, 0.3333, 0.3561], ["Si", 0.0039, 0.5009, 0.0], ["Si", 0.1738, 0.8356, 0.9987], ["Si", 0.0024, 0.0023, 0.9988], ["Si", 0.1691, 0.3333, 0.0006], ["Si", 0.3339, 0.6663, 0.001], ["Si", 0.3341, 0.1616, 0.9978], ["Si", 0.4992, 0.5006, 0.0015], ["Si", 0.6668, 0.8322, 0.0003], ["Si", 0.5014, 0.0011, 0.0007], ["Si", 0.671, 0.3346, 0.9989], ["Si", 0.832, 0.6666, 0.9988], ["Si", 0.8313, 0.1632, 0.999], ["C", 0.168, 0.6673, 0.0143], ["C", 0.3358, 0.0004, 0.0147], ["C", 0.17, 0.1668, 0.0136], ["C", 0.3335, 0.4998, 0.0151], ["C", 0.501, 0.8334, 0.0142], ["C", 0.5008, 0.3323, 0.0124], ["C", 0.6676, 0.6666, 0.0146], ["C", 0.8341, 0.9989, 0.0137], ["C", 0.6682, 0.1675, 0.0141], ["C", 0.8365, 0.5026, 0.0133], ["C", 0.0019, 0.8333, 0.0118], ["C", 0.9997, 0.3312, 0.0136], ["Si", 0.1667, 0.667, 0.0573], ["Si", 0.3337, 0.0002, 0.0573], ["Si", 0.1675, 0.1666, 0.0568], ["Si", 0.3331, 0.4997, 0.0578], ["Si", 0.5, 0.8334, 0.0574], ["Si", 0.4998, 0.3323, 0.0566], ["Si", 0.6672, 0.6669, 0.0575], ["Si", 0.8334, 0.9999, 0.057], ["Si", 0.667, 0.1669, 0.0571], ["Si", 0.834, 0.5008, 0.0569], ["Si", 0.0002, 0.8331, 0.0563], ["Si", 0.9994, 0.3324, 0.057], ["C", 0.1667, 0.5, 0.0716], ["C", 0.3333, 0.8333, 0.0716], ["C", 0.1667, 1.0, 0.0716], ["C", 0.3333, 0.3333, 0.0716], ["C", 0.5, 0.6667, 0.0716], ["C", 0.5, 0.1667, 0.0716], ["C", 0.6667, 0.5, 0.0716], ["C", 0.8333, 0.8333, 0.0716], ["C", 0.6667, 1.0, 0.0716], ["C", 0.8333, 0.3333, 0.0716], ["C", 0.0, 0.6667, 0.0716], ["C", 0.0, 0.1667, 0.0716], ["Si", 0.1667, 0.5, 0.1147], ["Si", 0.3333, 0.8333, 0.1147], ["Si", 0.1667, 1.0, 0.1147], ["Si", 0.3333, 0.3333, 0.1147], ["Si", 0.5, 0.6667, 0.1147], ["Si", 0.5, 0.1667, 0.1147], ["Si", 0.6667, 0.5, 0.1147], ["Si", 0.8333, 0.8333, 0.1147], ["Si", 0.6667, 1.0, 0.1147], ["Si", 0.8333, 0.3333, 0.1147], ["Si", 0.0, 0.6667, 0.1147], ["Si", 0.0, 0.1667, 0.1147], ["C", 0.1667, 0.6667, 0.1291], ["C", 0.3333, 0.0, 0.1291], ["C", 0.1667, 0.1667, 0.1291], ["C", 0.3333, 0.5, 0.1291], ["C", 0.5, 0.8333, 0.1291], ["C", 0.5, 0.3333, 0.1291], ["C", 0.6667, 0.6667, 0.1291], ["C", 0.8333, 0.0, 0.1291], ["C", 0.6667, 0.1667, 0.1291], ["C", 0.8333, 0.5, 0.1291], ["C", 0.0, 0.8333, 0.1291], ["C", 0.0, 0.3333, 0.1291], ["Si", 0.1667, 0.6667, 0.1721], ["Si", 0.3333, 0.0, 0.1721], ["Si", 0.1667, 0.1667, 0.1721], ["Si", 0.3333, 0.5, 0.1721], ["Si", 0.5, 0.8333, 0.1721], ["Si", 0.5, 0.3333, 0.1721], ["Si", 0.6667, 0.6667, 0.1721], ["Si", 0.8333, 0.0, 0.1721], ["Si", 0.6667, 0.1667, 0.1721], ["Si", 0.8333, 0.5, 0.1721], ["Si", 0.0, 0.8333, 0.1721], ["Si", 0.0, 0.3333, 0.1721], ["C", 1.0, 0.5, 0.1863], ["C", 0.1667, 0.8333, 0.1863], ["C", 0.0, 0.0, 0.1863], ["C", 0.1667, 0.3333, 0.1863], ["C", 0.3333, 0.6667, 0.1863], ["C", 0.3333, 0.1667, 0.1863], ["C", 0.5, 0.5, 0.1863], ["C", 0.6667, 0.8333, 0.1863], ["C", 0.5, 1.0, 0.1863], ["C", 0.6667, 0.3333, 0.1863], ["C", 0.8333, 0.6667, 0.1863], ["C", 0.8333, 0.1667, 0.1863], ["Si", 1.0, 0.5, 0.2294], ["Si", 0.1667, 0.8333, 0.2294], ["Si", 0.0, 0.0, 0.2294], ["Si", 0.1667, 0.3333, 0.2294], ["Si", 0.3333, 0.6667, 0.2294], ["Si", 0.3333, 0.1667, 0.2294], ["Si", 0.5, 0.5, 0.2294], ["Si", 0.6667, 0.8333, 0.2294], ["Si", 0.5, 1.0, 0.2294], ["Si", 0.6667, 0.3333, 0.2294], ["Si", 0.8333, 0.6667, 0.2294], ["Si", 0.8333, 0.1667, 0.2294], ["C", 0.1667, 0.6667, 0.2438], ["C", 0.3333, 0.0, 0.2438], ["C", 0.1667, 0.1667, 0.2438], ["C", 0.3333, 0.5, 0.2438], ["C", 0.5, 0.8333, 0.2438], ["C", 0.5, 0.3333, 0.2438], ["C", 0.6667, 0.6667, 0.2438], ["C", 0.8333, 0.0, 0.2438], ["C", 0.6667, 0.1667, 0.2438], ["C", 0.8333, 0.5, 0.2438], ["C", 0.0, 0.8333, 0.2438], ["C", 0.0, 0.3333, 0.2438], ["H", 0.1667, 0.6667, 0.2682], ["H", 0.3333, 0.0, 0.2682], ["H", 0.1667, 0.1667, 0.2682], ["H", 0.3333, 0.5, 0.2682], ["H", 0.5, 0.8333, 0.2682], ["H", 0.5, 0.3333, 0.2682], ["H", 0.6667, 0.6667, 0.2682], ["H", 0.8333, 0.0, 0.2682], ["H", 0.6667, 0.1667, 0.2682], ["H", 0.8333, 0.5, 0.2682], ["H", 0.0, 0.8333, 0.2682], ["H", 0.0, 0.3333, 0.2682], ["O", 0.0098, 0.0195, 0.9619], ["O", 0.435, 0.1653, 0.9029], ["Zr", 0.2599, 0.5718, 0.8646], ["O", 0.3041, 0.6534, 0.7187], ["O", 0.1685, 0.7017, 0.8515], ["O", 0.4742, 0.2524, 0.8482], ["O", 0.5051, 0.0013, 0.9629], ["O", 0.1685, 0.8929, 0.9046], ["Zr", 0.6408, 0.9802, 0.9315], ["O", 0.1798, 0.3217, 0.662], ["O", 0.237, 0.4887, 0.7762], ["O", 0.8846, 0.5214, 0.9031], ["O", 0.5972, 0.4993, 0.8045], ["Zr", 0.3145, 0.4915, 0.695], ["O", 0.8774, 0.5691, 0.8354], ["O", 0.1046, 0.75, 0.7299], ["O", 0.1371, 0.8228, 0.6626], ["O", 0.8677, 0.0351, 0.907], ["O", 0.3762, 0.4644, 0.8486], ["O", 0.0212, 0.3413, 0.9183], ["O", 0.3255, 0.6539, 0.9636], ["O", 0.2026, 0.2059, 0.8999], ["O", 0.6923, 0.3439, 0.9621], ["Zr", 0.6064, 0.8923, 0.8194], ["Zr", 0.912, 0.3921, 0.8239], ["O", 0.9814, 0.5592, 0.7823], ["O", 0.5815, 0.7384, 0.7901], ["O", 0.5354, 0.3251, 0.7144], ["O", 0.6594, 0.8246, 0.9624], ["O", 0.838, 0.5146, 0.7048], ["Zr", 0.0562, 0.1717, 0.9304], ["O", 0.2963, 0.0913, 0.7144], ["O", 0.0794, 0.4209, 0.8486], ["Zr", 0.5655, 0.1227, 0.8716], ["O", 0.2626, 0.7858, 0.7763], ["O", 0.6572, 0.3225, 0.6632], ["O", 0.9527, 0.3036, 0.7863], ["O", 0.0085, 0.0083, 0.6598], ["O", 0.6553, 0.8933, 0.7258], ["Ta", 0.4888, 0.1505, 0.6954], ["O", 0.9968, 0.4957, 0.6612], ["O", 0.6444, 0.9504, 0.8677], ["O", 0.8764, 0.7792, 0.8842], ["O", 0.2029, 0.8475, 0.9621], ["Zr", 0.8235, 0.8817, 0.7413], ["Zr", 0.2776, 0.8521, 0.8194], ["O", 0.1722, 0.6326, 0.905], ["Zr", 0.8089, 0.5812, 0.7942], ["O", 0.0092, 0.9438, 0.7142], ["O", 0.5824, 0.489, 0.9073], ["O", 0.1751, 0.342, 0.9628], ["O", 0.1209, 0.0283, 0.7691], ["O", 0.0155, 0.4979, 0.9623], ["Ta", 0.8654, 0.3588, 0.6912], ["O", 0.4857, 0.4891, 0.6611], ["O", 0.1274, 0.9051, 0.832], ["O", 0.8048, 0.6612, 0.9606], ["O", 0.7044, 0.1721, 0.9093], ["Zr", 0.425, 0.5409, 0.8025], ["O", 0.9931, 0.3947, 0.724], ["O", 0.4395, 0.9779, 0.7201], ["O", 0.0717, 0.1667, 0.8128], ["O", 0.864, 0.7877, 0.7809], ["O", 0.4993, 0.5182, 0.9638], ["Zr", 0.8387, 0.3609, 0.9311], ["O", 0.9178, 0.1036, 0.7508], ["Zr", 0.1293, 0.2549, 0.7716], ["O", 0.3455, 0.6611, 0.6624], ["O", 0.4512, 0.9333, 0.909], ["Zr", 0.1414, 0.5912, 0.7522], ["Ta", 0.644, 0.6324, 0.9365], ["O", 0.8201, 0.1526, 0.9611], ["Zr", 0.4954, 0.2684, 0.8021], ["O", 0.2012, 0.2981, 0.7211], ["Ta", 0.3256, 0.9912, 0.9306], ["Zr", 0.1559, 0.135, 0.6906], ["Zr", 0.7821, 0.1899, 0.7589], ["Zr", 0.0082, 0.9635, 0.8095], ["O", 0.8438, 0.203, 0.6629], ["O", 0.6646, 0.0387, 0.7874], ["O", 0.8146, 0.6615, 0.6607], ["Zr", 0.3994, 0.3356, 0.8833], ["O", 0.3463, 0.3216, 0.7861], ["O", 0.4989, 0.5692, 0.7151], ["O", 0.3299, 0.1388, 0.9607], ["O", 0.4986, 0.0052, 0.6634], ["O", 0.7066, 0.3385, 0.7854], ["Ta", 0.1955, 0.5199, 0.9341], ["Zr", 0.0214, 0.7024, 0.8817], ["O", 0.6398, 0.8367, 0.6634], ["O", 0.6282, 0.7682, 0.9077], ["Zr", 0.9787, 0.7497, 0.6949], ["O", 0.3776, 0.0629, 0.7861], ["O", 0.6971, 0.2068, 0.7149], ["Zr", 0.6411, 0.5222, 0.6943], ["O", 0.3417, 0.1647, 0.6623], ["O", 0.7422, 0.2485, 0.8468], ["O", 0.4703, 0.9854, 0.8358], ["Ta", 0.7815, 0.8864, 0.8788], ["O", 0.3188, 0.4984, 0.9062], ["Zr", 0.2498, 0.9528, 0.7498], ["O", 0.8082, 0.9006, 0.8345], ["O", 0.3921, 0.7065, 0.8291], ["O", 0.7821, 0.7024, 0.719], ["Zr", 0.4979, 0.8366, 0.696]]}, "definitions": "The barrier for holes is the channel's valence edge less the insulator's, and that for electrons is the insulator's conduction edge less the channel's. By our own rule, the glass's valence edge passes over one filled level for every 20 anions, which in oxides usually puts it 0.2 to 0.7 eV under the highest, and with nitrogen can put it further. Its conduction edge passes over up to as many empty levels that are spread over fewer than ten atoms.", "run_times": ["r²SCAN and HSE06 on the channel's crystal (8 atoms): 8 s on 16 vCPUs (Intel Xeon).", "melt, quench and vibrations of the glass with PET-MAD, 6 runs (93 atoms): 1,764 to 1,951 s each on 4 vCPUs (AMD EPYC).", "r²SCAN relaxation of the glass in the DFT code, 6 runs (93 atoms): 109 to 373 s each on 16 vCPUs (AMD EPYC, Intel Xeon).", "levels of the glass in the DFT code, once with HSE06 and twice with dielectric-dependent PBE0, 6 runs (93 atoms): 173 to 375 s each on 16 vCPUs (AMD EPYC).", "melt and quench of the insulator on the channel with PET-MAD, 10 runs (273 atoms): 661 to 1,506 s each on 16 vCPUs (AMD EPYC, Intel Xeon).", "r²SCAN relaxation of the stack in the DFT code, 10 runs (369 atoms): 159 to 1,036 s each on 16 vCPUs (AMD EPYC, Intel Xeon)."]}